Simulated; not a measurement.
{"conductor": "Ir (fcc)", "space_group": "Fm-3m (225)", "shape": "a free-standing (110) film", "atoms_in_the_bare_cut's_repeat": "Ir5", "cover_on_the_upper_face": "H", "nominal_thickness_nm_at_r²SCAN's_lattice": 0.68, "series": ["The (110) films of Ir (fcc), with H on the upper face", "Covers on the 0.68 nm (110) film of Ir (fcc)"], "about": "The ballistic conductance counts the channels that are open along the current, with the atoms at rest. It's the most that this perfect periodic structure could pass, with ideal contacts, and isn't a resistivity: a real line conducts far less once it's longer than a mean free path, and roughness can scatter its surface's states most.", "method": "Plane-wave PAW DFT in VASP, in r²SCAN, PBEsol, RPBE and PBEsol+SOC, at 450 eV, with the datasets H and Ir, about 13 Å of vacuum and no dipole correction. The structure is r²SCAN's, and in PBEsol and RPBE it's scaled evenly to that method's own bulk volume, without being relaxed again. PBEsol+SOC adds spin–orbit coupling to PBEsol's converged potential, without further self-consistency. The self-consistent run, which gives the work function, has a Gaussian smearing of 0.06 eV, and k-points that span 60 Å or more. In its fixed potential we took the bands and their slopes at 1836 k-points in r²SCAN, on a mesh that is 3 times as fine near the Fermi level. Our own script then continued each level linearly across its cell of that mesh, found the chemical potential at 300 K, and averaged the number of open channels over the electrons' energies. The bulk's values are calculated likewise, along the same direction. The nominal thickness is that of a layer that holds the conductor's atoms at the bulk's mean volume for an atom. The adsorption energy is over the bare film and half of a molecule of H2, at 0 K and with no zero-point energy, so a negative one binds. 1 fΩ m² is 10⁻¹⁵ Ω m², and one quantum is 77.5 µS.", "structure_found_by": "It's a flat cut through the crystal. It keeps r²SCAN's bulk lattice along its plane, in the shortest repeat. PBEsol relaxed all its atoms, both as cut and from a shaken start with no symmetry. The shaken one ended no lower, to within 4 meV, so r²SCAN then relaxed the other. Longer repeats and other packings weren't searched, so it needn't be the lowest form, and a real film might reconstruct or break up. One H atom in each repeat was then set on the upper face at 6 places in turn, and the whole film was shaken and relaxed in PBEsol. Those ended up to 0.40 eV apart, and r²SCAN relaxed the lowest, in any symmetry that it nearly had and that cost it no energy. It did the same for the next that was over 0.02 eV higher, and this is the lower of the two. Other coverages, other orders and starts beneath the face weren't tried. The cover has one atom in each repeat of the bare film, or 9.5 per nm². It's perfectly ordered, so it changes the bands but scatters nothing. Its atoms lie 2.7 Å apart, in rows that are 3.9 Å apart and run at 0° to [1-10] and 90° to [001]. r²SCAN's relaxation has 0.1 eV of smearing, and k-points that span 40 Å or more. With those it also tried a start with parallel moments and one with mixed signs. The cell is 0.006 eV lower with moments, so it was relaxed again with them, and the other methods start from those. Each method's final run also started from larger moments, whose state is taken, with no further relaxation, if it's over 3 meV lower. Another magnetic order may be lower still. The bare film, with which it's compared, is magnetic.", "tests": "Our sums gave free electrons' exact conductance within 1% in one, two and three dimensions, but they can miscount at a node or a small gap, usually upwards, unless the mesh there is very fine. Several metals' bulk conductances are within about 1% of those that a second code, our DFT code, gave by another method, and CoSi's and CuAl2's within 3%. A finer mesh moved most tested bulks' by at most about 1%. In seven films, of Cu, Ru, Mo, NiAl, MoP, CoSi and NbAs, a cutoff of 600 eV, 5 Å more vacuum, denser k-points or a finer mesh for the bands moved r²SCAN's conductance by at most 1.1%, its excess energy by 0.4% and its work function by 0.03 eV (0.7%). ", "lab_check": "The conductance hasn't been checked against measurements. The work functions missed our check, on 24 clean faces of ten elements, in films of 1.5 nm or more, against Derry, Kern and Worth's recommended values (as arXiv:1902.07811 quotes them). On average r²SCAN's were 0.28 eV (5.9%) off, PBEsol's 0.20 eV (4.2%) and RPBE's 0.41 eV (8.7%), mostly too low, where our mark was 5%. Their changes between faces were 38 to 43% off, against a mark of 35%, though about 89% had the right sign.", "doubts": ["Some of these results are doubtful; see the notes after them."], "results": {"r²SCAN": {"ballistic_conductance_along": {"[1-10]": {"in_quanta_of_2e2_over_h_per_nm_of_width": 14.1, "per_area_of_the_cross_section_per_fOhm_m2": 1.6, "the_bulk's_per_fOhm_m2": 2.01, "over_the_bulk's": 0.799, "over_the_bare_film's": 1.09, "quanta_with_the_chemical_potential_shifted_by_eV": {"-0.2": 12.5, "-0.1": 13.1, "+0.1": 14.0, "+0.2": 14.5}, "percent_in_the_up_spin": 50, "conductivity_over_the_bulk's_if_all_states_had_one_lifetime": 0.515}, "[001]": {"in_quanta_of_2e2_over_h_per_nm_of_width": 9.73, "per_area_of_the_cross_section_per_fOhm_m2": 1.11, "the_bulk's_per_fOhm_m2": 2.02, "over_the_bulk's": 0.547, "over_the_bare_film's": 0.846, "quanta_with_the_chemical_potential_shifted_by_eV": {"-0.2": 8.36, "-0.1": 8.83, "+0.1": 9.43, "+0.2": 10.3}, "percent_in_the_up_spin": 50, "conductivity_over_the_bulk's_if_all_states_had_one_lifetime": 0.245}}, "density_of_states_at_the_chemical_potential_per_eV_and_atom_of_the_conductor": 1.49, "the_bulk's_density_of_states": 0.876, "mean_of_the_two_faces'_work_functions_eV": 5.23, "adsorption_energy_eV_per_atom": -0.58, "moments_in_the_atoms'_spheres_muB": {"least": 0.0, "most": 0.37, "sum": 0.74}}, "PBEsol": {"lengths_scaled_by": 0.9951, "ballistic_conductance_along": {"[1-10]": {"in_quanta_of_2e2_over_h_per_nm_of_width": 14.6, "per_area_of_the_cross_section_per_fOhm_m2": 1.67, "the_bulk's_per_fOhm_m2": 2.04, "over_the_bulk's": 0.817, "over_the_bare_film's": 0.97, "quanta_with_the_chemical_potential_shifted_by_eV": {"-0.2": 11.7, "-0.1": 14.6, "+0.1": 13.7, "+0.2": 13.7}, "conductivity_over_the_bulk's_if_all_states_had_one_lifetime": 0.474}, "[001]": {"in_quanta_of_2e2_over_h_per_nm_of_width": 9.07, "per_area_of_the_cross_section_per_fOhm_m2": 1.04, "the_bulk's_per_fOhm_m2": 2.06, "over_the_bulk's": 0.504, "over_the_bare_film's": 0.713, "quanta_with_the_chemical_potential_shifted_by_eV": {"-0.2": 9.49, "-0.1": 10.1, "+0.1": 9.44, "+0.2": 10.0}, "conductivity_over_the_bulk's_if_all_states_had_one_lifetime": 0.189}}, "density_of_states_at_the_chemical_potential_per_eV_and_atom_of_the_conductor": 1.62, "the_bulk's_density_of_states": 0.895, "mean_of_the_two_faces'_work_functions_eV": 5.32, "adsorption_energy_eV_per_atom": -0.76, "moments_in_the_atoms'_spheres_muB": "none"}, "RPBE": {"lengths_scaled_by": 1.0091, "ballistic_conductance_along": {"[1-10]": {"in_quanta_of_2e2_over_h_per_nm_of_width": 14.5, "per_area_of_the_cross_section_per_fOhm_m2": 1.63, "the_bulk's_per_fOhm_m2": 1.99, "over_the_bulk's": 0.819, "over_the_bare_film's": 1.0, "quanta_with_the_chemical_potential_shifted_by_eV": {"-0.2": 11.1, "-0.1": 14.0, "+0.1": 13.7, "+0.2": 13.9}, "conductivity_over_the_bulk's_if_all_states_had_one_lifetime": 0.484}, "[001]": {"in_quanta_of_2e2_over_h_per_nm_of_width": 8.75, "per_area_of_the_cross_section_per_fOhm_m2": 0.986, "the_bulk's_per_fOhm_m2": 2.01, "over_the_bulk's": 0.491, "over_the_bare_film's": 0.725, "quanta_with_the_chemical_potential_shifted_by_eV": {"-0.2": 8.97, "-0.1": 9.65, "+0.1": 9.35, "+0.2": 9.96}, "conductivity_over_the_bulk's_if_all_states_had_one_lifetime": 0.186}}, "density_of_states_at_the_chemical_potential_per_eV_and_atom_of_the_conductor": 1.72, "the_bulk's_density_of_states": 0.967, "mean_of_the_two_faces'_work_functions_eV": 5.11, "adsorption_energy_eV_per_atom": -0.42, "moments_in_the_atoms'_spheres_muB": "none"}, "PBEsol+SOC": {"lengths_scaled_by": 0.9951, "ballistic_conductance_along": {"[1-10]": {"in_quanta_of_2e2_over_h_per_nm_of_width": 13.4, "per_area_of_the_cross_section_per_fOhm_m2": 1.53, "the_bulk's_per_fOhm_m2": 1.94, "over_the_bulk's": 0.788, "over_the_bare_film's": 1.15, "quanta_with_the_chemical_potential_shifted_by_eV": {"-0.2": 10.9, "-0.1": 11.7, "+0.1": 12.7, "+0.2": 13.1}, "conductivity_over_the_bulk's_if_all_states_had_one_lifetime": 0.438}, "[001]": {"in_quanta_of_2e2_over_h_per_nm_of_width": 8.3, "per_area_of_the_cross_section_per_fOhm_m2": 0.949, "the_bulk's_per_fOhm_m2": 1.95, "over_the_bulk's": 0.487, "over_the_bare_film's": 0.896, "quanta_with_the_chemical_potential_shifted_by_eV": {"-0.2": 7.89, "-0.1": 7.88, "+0.1": 8.82, "+0.2": 9.65}, "conductivity_over_the_bulk's_if_all_states_had_one_lifetime": 0.173}}, "density_of_states_at_the_chemical_potential_per_eV_and_atom_of_the_conductor": 1.62, "the_bulk's_density_of_states": 0.91}}, "agreement_on_the_conductance_per_area": {"[1-10]": {"range_across_methods_as_percent_of_their_mean": 9, "it_is": "below the bulk's in every method"}, "[001]": {"range_across_methods_as_percent_of_their_mean": 15, "it_is": "below the bulk's in every method"}}, "inside_the_film": {"about": "In r²SCAN. The shares of the conductance along [1-10] weigh each state by its projections on the atoms' spheres, which favour d orbitals.", "layers": 5, "spacings_of_the_top_layers_in_the_bulk_and_here_A": [[1.362, 1.274], [1.362, 1.39], [1.362, 1.45]], "the_cover": {"atoms_per_nm2": 9.5, "height_over_the_conductor's_highest_atom_A": 1.16, "bonds_within_1.25_times_its_shortest_A": {"Ir": [1.79, 1.79]}, "percent_of_the_conductance": 0.3}, "percent_of_the_conductance_by_layer_from_the_top": [["Ir", 21.9], ["Ir", 21.6], ["Ir", 14.3], ["Ir", 18.6], ["Ir", 23.3]]}, "structure_in_r²SCAN": {"repeat_A": [[2.724, 0.0, 0.0], [0.0, 3.8524, 0.0]], "currents'_directions": {"[1-10]": [1.0, 0.0, 0.0], "[001]": [0.0, 1.0, 0.0]}, "atoms_A": [["Ir", 0.005, 0.318, 7.453], ["Ir", 1.368, 2.245, 8.603], ["Ir", 0.005, 0.318, 10.053], ["Ir", 1.368, 2.245, 11.443], ["Ir", 0.005, 0.318, 12.717], ["H", 1.368, 0.318, 13.875]], "their_moments_muB": [0.36, 0.18, 0.02, 0.09, 0.08, 0.0]}, "notes_on_the_results": {"doubts": ["It has moments in r²SCAN, unlike the bulk in these runs. r²SCAN tends to overestimate a metal's moments, so they may be too large or spurious.", "The methods differ by over half on the largest moment, which is part of their spread."]}, "run_times": ["r²SCAN relaxation of a bulk crystal, in VASP, 2 runs (1 atoms): 13 to 29 s each on 16 vCPUs (AMD EPYC).", "r²SCAN bands of a bulk crystal, in VASP (1 atoms): 200 s on 16 vCPUs (AMD EPYC).", "PBEsol relaxation of a bulk crystal, in VASP, 2 runs (1 atoms): 6 to 26 s each on 16 vCPUs (AMD EPYC).", "PBEsol bands of a bulk crystal, in VASP (1 atoms): 95 s on 16 vCPUs (AMD EPYC).", "RPBE relaxation of a bulk crystal, in VASP, 2 runs (1 atoms): 7 to 15 s each on 16 vCPUs (AMD EPYC).", "RPBE bands of a bulk crystal, in VASP (1 atoms): 379 s on 16 vCPUs (AMD EPYC).", "PBEsol bands with spin–orbit coupling of a bulk crystal, in VASP (1 atoms): 740 s on 16 vCPUs (AMD EPYC).", "PBEsol relaxation of a film, in VASP, 10 runs (5 to 6 atoms): 19 to 623 s each on 16 vCPUs (AMD EPYC, Intel Xeon).", "r²SCAN relaxation of a film, in VASP, 6 runs (5 to 6 atoms): 186 to 463 s each on 16 vCPUs (AMD EPYC).", "r²SCAN single point of a film, in VASP, 9 runs (5 to 6 atoms): 274 to 563 s each on 16 vCPUs (AMD EPYC, Intel Xeon).", "r²SCAN bands of a film, in VASP, 2 runs (5 to 6 atoms): 4,519 to 5,635 s each on 16 vCPUs (AMD EPYC).", "r²SCAN single point of a bulk crystal, in VASP (1 atoms): 80 s on 16 vCPUs (AMD EPYC).", "PBEsol bands of a film, in VASP, 2 runs (5 to 6 atoms): 2,008 to 2,188 s each on 16 vCPUs (AMD EPYC, Intel Xeon).", "PBEsol single point of a film, in VASP, 3 runs (5 to 6 atoms): 117 to 173 s each on 16 vCPUs (AMD EPYC, Intel Xeon).", "PBEsol single point of a bulk crystal, in VASP (1 atoms): 35 s on 16 vCPUs (Intel Xeon).", "RPBE bands of a film, in VASP, 2 runs (5 to 6 atoms): 2,094 to 2,518 s each on 16 vCPUs (AMD EPYC, Intel Xeon).", "RPBE single point of a film, in VASP, 3 runs (5 to 6 atoms): 152 to 247 s each on 16 vCPUs (AMD EPYC, Intel Xeon).", "RPBE single point of a bulk crystal, in VASP (1 atoms): 23 s on 16 vCPUs (Intel Xeon).", "PBEsol bands with spin–orbit coupling of a film, in VASP, 2 runs (5 to 6 atoms): 4,752 to 4,944 s each on 16 vCPUs (AMD EPYC).", "PBEsol relaxation of a film, in VASP, which ended unfinished, 3 runs (6 atoms): 531 to 894 s each on 16 vCPUs (AMD EPYC).", "r²SCAN relaxation of a molecule, in VASP, 2 runs (2 atoms): 26 to 31 s each on 16 vCPUs (AMD EPYC).", "r²SCAN single point of a molecule, in VASP (2 atoms): 12 s on 16 vCPUs (AMD EPYC).", "PBEsol relaxation of a molecule, in VASP, 2 runs (2 atoms): 6 to 11 s each on 16 vCPUs (AMD EPYC, Intel Xeon).", "PBEsol single point of a molecule, in VASP (2 atoms): 7 s on 16 vCPUs (AMD EPYC).", "RPBE relaxation of a molecule, in VASP, 2 runs (2 atoms): 6 to 25 s each on 16 vCPUs (AMD EPYC).", "RPBE single point of a molecule, in VASP (2 atoms): 8 s on 16 vCPUs (AMD EPYC)."]}